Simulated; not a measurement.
{"formula": "SnCl4·5H2O", "space_group": "C2/c", "property": "relaxed structure and formation energy", "method": {"name": "r²SCAN+rVV10", "program": "dft", "known_error": "On molecular and organic crystals with hydrogen in our tests, none with a Hubbard U, it put 14 formation energies 0.1 eV per atom below their measured enthalpies, and made volumes 5% too small, on average. Its competing phases and elements may have used any of our builds. Put on one zero, their energies agreed within 0.13 meV per atom in nine of ten, but about one magnetic run in fifty ended in another state."}, "notes": ["The values with spin–orbit coupling rest on a further run, with no atom moved. All the others leave it out.", "The hull is built from a list of measured and predicted phases of these elements, in the same method. Most of those were relaxed by a learned potential and then loosely by DFT, which in a few left the potential's cell as it was.", "The formation energy leaves out zero-point energy, which matters with so much hydrogen.", "The cohesive energy is relative to free atoms, and not to free molecules.", "A label such as O1 counts that element's sites, in the structure's order.", "Our list of phases has no other structure of this formula, so none was compared.", "In a crystal of molecules, the gap in r²SCAN+rVV10 was typically 35 to 45% narrower than by G₀W₀ in our tests."], "structure": {"cell": {"a": 12.274, "b": 9.69, "c": 8.51, "beta": 105.08}, "sites": [["Sn", "4e", 0, 0.2407, 0.25], ["O", "4e", 0, 0.6858, 0.25], ["O", "8f", 0.0795, 0.0725, 0.3917], ["O", "8f", 0.1434, 0.1145, 0.7094], ["H", "8f", 0.0301, 0.3749, 0.8417], ["H", "8f", 0.0964, 0.1948, 0.7221], ["H", "8f", 0.1125, 0.0805, 0.5118], ["H", "8f", 0.116, 0.002, 0.3366], ["H", "8f", 0.2207, 0.1475, 0.747], ["Cl", "8f", 0.115, 0.4023, 0.437], ["Cl", "8f", 0.14, 0.2243, 0.0969]], "relaxed_in": "r²SCAN+rVV10", "before_relaxation": {"source": "a measured one from the Crystallography Open Database", "space_group": "C2/c", "cell": {"a": 12.27, "b": 9.948, "c": 8.64, "beta": 103.86}, "sites": [["Sn", "4e", 0, 0.2408, 0.25], ["O", "4e", 0, 0.6851, 0.25], ["O", "8f", 0.0822, 0.0778, 0.3867], ["O", "8f", 0.1423, 0.1138, 0.7065], ["H", "8f", 0.019, 0.366, 0.825], ["H", "8f", 0.103, 0.177, 0.719], ["H", "8f", 0.109, 0.087, 0.4812], ["H", "8f", 0.112, 0.022, 0.342], ["H", "8f", 0.2086, 0.133, 0.735], ["Cl", "8f", 0.112, 0.3972, 0.4286], ["Cl", "8f", 0.1368, 0.223, 0.0964]]}}, "values": {"formation_energy_eV_per_atom": -1.146, "energy_above_hull_meV_per_atom": 0, "cohesive_energy_eV_per_atom": 3.46, "band_gap_eV": 3.97, "gap_is_direct": false, "least_direct_gap_eV": 3.99, "density_g_per_cm3": 2.38, "volume_Å3_per_atom": 12.22, "magnetic_order": "none", "formation_energy_with_spin_orbit_eV_per_atom": -1.145, "band_gap_with_spin_orbit_eV": 3.97, "least_direct_gap_with_spin_orbit_eV": 3.99, "dimensions_of_bonding": 0, "is_polar": false, "nearest_neighbours_Å": {"O–H": 0.97, "Sn–O": 2.11, "H–Cl": 2.25, "Sn–Cl": 2.41}, "neighbours": {"Sn": "2 O at 2.11 Å (79° apart) and 4 Cl (2 at 2.41 and 2 at 2.42 Å) [SnO₂Cl₄ octahedron, angles 79 to 99°]", "O1 and O3": "2 H at 0.97 to 0.99 Å (105° apart)", "O2": "2 H at 1.00 Å (115° apart) and 1 Sn at 2.11 Å", "H1": "1 O at 0.97 Å, facing 1 Cl at 2.44 Å (O–H···Cl 147°)", "H2, H3 and H4": "1 O at 0.99 to 1.00 Å, facing 1 O at 1.66 to 1.72 Å (O–H···O 165 to 171°)", "H5": "1 O at 0.97 Å, facing 1 Cl at 2.25 Å (O–H···Cl 155°)", "Cl1": "1 Sn at 2.41 Å", "Cl2": "1 H at 2.25 Å (bonded to another atom) and 1 Sn at 2.42 Å"}, "lowest_mixture_of_other_formulas": [{"formula": "SnCl4·4H2O", "space_group": "Cc", "share_of_atoms": 0.637, "formation_energy_eV_per_atom": -1.151, "structure_is_from": "OQMD"}, {"formula": "SnCl4·8H2O", "space_group": "C2/c", "share_of_atoms": 0.362, "formation_energy_eV_per_atom": -1.125, "structure_is_from": "the Materials Project"}], "energy_above_that_mixture_meV_per_atom": -4}, "measured": ["Measured at an unlisted temperature: a = 12.270 Å, b = 9.948 Å, c = 8.640 Å and β = 103.86° (Shihada et al., Zeitschrift für anorganische und allgemeine Chemie 630, 841, 2004; COD 1534841). The relaxed volume is 4.5% smaller. In the measured cell, the relaxed fractional coordinates put every atom but H within 0.09 Å of its measured place, and every H within 0.27 Å. A measured place of H is often rough, above all where it was found with X-rays, which hardly see H and put it too near the atom that it is bonded to.", "Measured: density 2.2 g/cm³ (monoclinic).", "Measured: volume 12.80 Å³/atom (diffraction)."], "notes_on_the_results": {"notes": ["DFT reaches this structure both by itself and after a learned potential has taken the relaxation's first steps. No distortion of lower symmetry was looked for, except any that an order of spins or orbitals brings, so the crystal may be unstable against one.", "The strongest bonds, judged by their lengths, form separate SnO₂H₄Cl₄ and H₂O groups, and the shortest contact between those is O–H at 1.66 Å. Between atoms other than H it is O–O at 2.63 Å.", "The formation energy is relative to grey Sn, O₂ molecules, H₂ molecules and Cl₂ molecules.", "The relaxed crystal is itself among the listed phases, one from the Materials Project, and the Materials Project or the COD lists a sample in its space group.", "No moments survive from a start with parallel spins.", "The band gap is indirect, from a point near k = (0.41, 0, −0.57) to Γ. The least direct gap lies at Γ. Here k is in the reciprocal axes of the conventional cell."]}, "run_times": {"relaxation_and_ground_state": ["The learned potential PET-MAD, first guess at the structure, which DFT may not use (40 atoms): 19 s on 4 vCPUs (Intel Xeon).", "r²SCAN+rVV10 single point, 2 runs (40 atoms, 18 k-points, spin-polarised): 10 to 12 s each on 16 vCPUs (AMD EPYC).", "r²SCAN+rVV10 single point (40 atoms, 12 k-points): 11 s on 4 vCPUs (AMD EPYC).", "r²SCAN+rVV10 relaxation, 4 runs (40 atoms): from 11 s (12 k-points, 4 steps) to 17 s (12 k-points, 9 steps) on 16 vCPUs (AMD EPYC), summing to 59 s.", "r²SCAN+rVV10 single point with band energies, 3 runs (40 atoms, 18 k-points): from 9 s (bands at 17 k-points) to 19 s (bands at 81 k-points) on 16 vCPUs (AMD EPYC), summing to 39 s.", "r²SCAN+rVV10+SOC single point with band energies (40 atoms, 12 k-points, bands at 12 k-points): 11 s on 16 vCPUs (AMD EPYC).", "Together these used 37 vCPU-minutes."]}}